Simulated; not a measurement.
{"formula": "Hg3GeTe2F6", "space_group": "P-3m1", "property": "refractive index and optical absorption", "method": {"name": "r²SCAN+rVV10 by independent particles, moved to HSE06's gap, without excitons, local fields, phonons or spin–orbit coupling", "program": "dft", "known_error": "In our tests on 54 crystals with direct gaps over 1.2 eV, it missed the refractive index measured below the gap by 3% on average, while Abbe numbers were about a quarter too high, and absorption near the edge was often only half the measured."}, "notes": ["Local fields would lower the index and the absorption most for light polarised perpendicular to its layers. In our tests on four layered semiconductors, that index less the one within the layers was 0.2 to 0.6 too high, so a large birefringence may be half the real one, and a small one many times too small or of the wrong sign.", "The onsets share the error of HSE06's gap. In our tests on 150 semiconductors to which it gave 1 to 4 eV, HSE06 missed the measured gap by 0.3 eV on average, and was up to about 1 eV too narrow in ionic ones.", "Coordinates of k are in the reciprocal axes of the conventional cell.", "The remaining notes are on the crystal's structure and ground state.", "The gap of a halide in r²SCAN+rVV10 is typically 25 to 35% too narrow, by our tests."], "caution": "Some of these results are doubtful; see the notes after them.", "structure": {"cell": {"a": 7.661, "c": 4.661}, "sites": [["Hg", "3e", 0.5, 0, 0], ["Ge", "1b", 0, 0, 0.5], ["Te", "2d", "1/3", "2/3", 0.3149], ["F", "6i", 0.1121, 0.8879, 0.2802]], "relaxed_in": "r²SCAN+rVV10", "starting_structure": "a calculated one, made by putting other elements into a structure from the Materials Project or the Crystallography Open Database and relaxing it with the learned potential PET-OMat"}, "values": {"refractive_index_at_long_wavelengths": 2.33, "electronic_permittivity": 5.41, "refractive_index_at_589_nm": 2.5, "birefringence_at_long_wavelengths": 0.001, "birefringence_at_589_nm": 0.006, "abbe_number": 9.8, "onset_of_direct_absorption_at_1_per_μm_eV": 3.66, "onset_above_band_gap_eV": 0.32, "onset_of_direct_absorption_at_10_per_μm_eV": 3.69, "direct_absorption_at_589_nm_per_μm": 0, "efficiency_of_an_ideal_solar_cell_0.5_μm_thick_by_direct_absorption_percent": 0.6}, "ground_state": {"method": "r²SCAN+rVV10", "program": "dft", "energy_above_hull_meV_per_atom": 47, "magnetic_order": "none"}, "notes_on_the_results": {"notes": ["Every transition is moved up by 0.63 eV, which makes the least direct gap 3.66 eV, as in HSE06. The band gap in HSE06 is 3.35 eV, and without phonons nothing is absorbed between the two.", "The transition across r²SCAN+rVV10's least direct gap, at a point near k = (0.39, 0.22, 0.5), is allowed: its Kane energy 2|p|²/m is 3.42 eV, as a mean over polarisations (2.7 across c and 4.9 along c). Another strong transition lies only 0.13 eV higher, and isn't counted.", "Up to 11 eV, the mean ε₂, smoothed by 0.1 eV, has peaks of 16 at 4.5 eV, 3.6 at 6.6 eV, 2.2 at 8.9 eV and 2.1 at 10.5 eV.", "Spin–orbit coupling, which is left out, narrows the least direct gap by 0.13 eV, and may move the onsets by as much.", "The remaining notes are on the crystal's structure and ground state.", "The crystal lies 47 meV per atom above another structure of this formula, one from Alexandria in space group C2/m."]}, "run_times": {"this_property": ["HSE06 single point with band energies (12 atoms, 36 k-points, bands at 7 k-points): 31 s on 16 vCPUs (Intel Xeon).", "r²SCAN+rVV10 single point with independent-particle optics (12 atoms, 72 k-points, 121 bands, k·p interpolation between the k-points): 76 s on 4 vCPUs (Intel Xeon).", "r²SCAN+rVV10 single point with independent-particle optics (12 atoms, 72 k-points, 1 k-point for the optics, 23 empty bands): 31 s on 4 vCPUs (Intel Xeon).", "Together these used 15 vCPU-minutes."]}}